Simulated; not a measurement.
{"formula": "La3As2", "space_group": "P-3m1", "property": "a calculation that gave no result", "of": {"calculation": "magnetocrystalline anisotropy", "settings": {"functional": "r2SCAN", "self-consistent": false}}, "method": {"name": "magnetocrystalline anisotropy, for the crystal as relaxed in r²SCAN+rVV10", "program": "dft"}, "notes": ["The remaining notes are on the crystal's structure and ground state.", "r²SCAN+rVV10 can give a metal moments that are too large, or that the real one lacks, and can choose the wrong order."], "structure": {"cell": {"a": 4.29, "c": 10.496}, "sites": [["La", "1a", 0, 0, 0], ["La", "2d", "1/3", "2/3", 0.3324], ["As", "2d", "1/3", "2/3", 0.8262]], "relaxed_in": "r²SCAN+rVV10", "starting_structure": "a calculated one from the Open Quantum Materials Database"}, "ground_state": {"method": "r²SCAN+rVV10", "program": "dft", "energy_above_hull_meV_per_atom": 79, "magnetic_order": "ferromagnetic"}, "notes_on_the_results": {"notes": ["The anisotropy is not settled, since the spins' response to spin–orbit coupling could not be solved."]}, "run_times": {"this_calculation": ["r²SCAN single point with force-theorem magnetic anisotropy, stopped by an error, 2 runs (5 atoms, 243 k-points, spin-polarised): 91 s to 2.3 min each on 16 vCPUs (Intel Xeon)."]}}